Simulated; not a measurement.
{"formula": "Nd2Si2O7", "space_group": "P2_1/c", "property": "effective masses", "method": {"name": "r²SCAN without spin–orbit coupling or phonons, as the bare bands' conductivity masses, averaged over each edge's carriers at 300 K", "program": "Our DFT code and BoltzTraP2 26.3.1"}, "notes": ["A carrier's mass is the harmonic mean over directions.", "The distance to the next band is the least at one k-point, among the states within 0.1 eV of the edge.", "Real 4f levels, which are left out, can lie within the gap, and then take the place of a band edge.", "Coordinates of k are in the reciprocal axes of the conventional cell.", "The remaining notes are on the crystal's structure and ground state.", "The measured crystal that matches it was made under high pressure, and may be only metastable at normal pressure.", "Nd is calculated as trivalent, with its 4f electrons held in the core, so their moment and levels are left out. Its PAW file is pslibrary's, regenerated with an added f projector that was set by agreement with VASP.", "The gap in r²SCAN is usually too narrow, but the 4f levels that are left out, above all Pr's and Tb's, can really lie inside a wide gap, and make the real one narrower still."], "caution": "Some of these results are doubtful; see the notes after them.", "structure": {"cell": {"a": 6.681, "b": 6.738, "c": 12.8, "beta": 108.46}, "sites": [["Nd", "4e", 0.0306, 0.1061, 0.3606], ["Nd", "4e", 0.3613, 0.1854, 0.1576], ["Si", "4e", 0.2055, 0.5745, 0.393], ["Si", "4e", 0.3948, 0.6743, 0.0852], ["O", "4e", 0.0022, 0.7178, 0.3358], ["O", "4e", 0.1619, 0.1071, 0.9634], ["O", "4e", 0.2231, 0.007, 0.5494], ["O", "4e", 0.2892, 0.504, 0.2928], ["O", "4e", 0.3034, 0.6738, 0.657], ["O", "4e", 0.3811, 0.0828, 0.3438], ["O", "4e", 0.4011, 0.7139, 0.4711]], "relaxed_in": "r²SCAN", "starting_structure": "a measured one from the Crystallography Open Database"}, "values": {"electron_mass_mₑ": 2.3, "electron_masses_by_direction_mₑ": {"along b": 0.99, "at 22° from the normal to the bc plane": 5.9, "along [10−1]": 7.6}, "electron_density_of_states_mass_mₑ": 2.9, "effective_density_of_conduction_states_at_300_K_per_cm3": 1.2e+20, "conduction_bottom_at": "zone-boundary point k = (0.5, 0, 0)", "distance_to_the_next_conduction_band_eV": 0.0, "hole_mass_mₑ": 3.7, "hole_masses_by_direction_mₑ": {"at 15° from a": 2.2, "at 15° from the normal to the ab plane": 5.7, "along b": 6.0}, "hole_density_of_states_mass_mₑ": 3.9, "effective_density_of_valence_states_at_300_K_per_cm3": 1.9e+20, "valence_top_at": "zone-boundary point k = (0.5, 0, 0)", "distance_to_the_next_valence_band_eV": 0.0}, "ground_state": {"method": "r²SCAN", "program": "our DFT code", "energy_above_hull_meV_per_atom": 0, "magnetic_order_without_4f_moments": "none"}, "notes_on_the_results": {"on_the_method": {"known_error": "We have no test on bands as narrow as its holes', whose masses depend strongly on the functional, and whose real carriers often hop as small polarons."}}, "run_times": {"this_property": ["Our DFT code, r²SCAN single point with band energies, 5 runs (44 atoms, 24 k-points): from 27 s (bands at 36 k-points) to 95 s (bands at 320 k-points) on 16 vCPUs (AMD EPYC), summing to 5.2 min.", "BoltzTraP2, band interpolation and Boltzmann transport (44 atoms, 9 bands, 438 irreducible k-points): 5 s on 4 vCPUs (AMD EPYC).", "Together these used 83 vCPU-minutes."]}}